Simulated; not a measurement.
{"formula": "Li5VCl8", "space_group": "Cmmm", "property": "magnetic ordering temperature, exchange couplings and magnons", "method": {"name": "r²SCAN+U (U = 1 eV on V) fit to collinear orders' energies, with a classical Monte Carlo", "program": "The DFT code and UppASD 6.0.2", "known_error": "On oxides and fluorides with a U it was mostly too low, and came within a quarter of the measured ordering temperature for 7 of 9 in our first test but only 1 of 11 in a second, where it gave 0.1 to 2 times the measured one, and it was far too high for a ferromagnetic iodide."}, "notes": ["These values belong to the calculated collinear order, which may well not be the real one, and another order would have others.", "The couplings are from the energies of collinear orders, with the relaxed crystal held. 10 runs were made, in cells of up to 28 atoms. The k-meshes have 24 points.", "The magnons are from linear spin-wave theory without anisotropy.", "The Curie–Weiss temperature is much rougher than an ordering temperature, and can have the wrong sign where couplings compete.", "A coupling's neighbours are the number of such pairs that an atom of its first site has, on average.", "With the same couplings, quantum spins S would have mean-field and Curie–Weiss temperatures (S + 1)/S times as large as these classical ones.", "With a U the couplings and magnons may still be too strong. Classical spins order too low, which can hide that in the temperature.", "The remaining notes are on the crystal's structure and ground state.", "In our tests on five chlorides and bromides, the gap in r²SCAN with a U was up to 1.5 eV too narrow.", "r²SCAN+U can choose the wrong magnetic order, or give one to a crystal that really has none."], "caution": "The crystal's structure or ground state is in some doubt; see the notes after the results.", "structure": {"cell": {"a": 7.199, "b": 10.332, "c": 7.21}, "sites": [["Li", "2a", 0, 0, 0], ["Li", "8m", 0.25, 0.25, 0.2363], ["V", "2d", 0, 0, 0.5], ["Cl", "4i", 0, 0.2438, 0], ["Cl", "4j", 0, 0.2357, 0.5], ["Cl", "8o", 0.2335, 0, 0.2668]], "relaxed_in": "r²SCAN+U (U = 1 eV on V)", "starting_structure": "a calculated one, made by putting other elements into a structure from the Materials Project or the Crystallography Open Database and relaxing it with the learned potential PET-OMat"}, "values": {"neel_temperature_K": 0.77, "mean_field_temperature_K": 1.2, "curie_weiss_temperature_K": -1.6, "model_keeps_the_order": true, "magnon_bandwidth_meV": 0.36, "fastest_magnon_speed_km_per_s": 0.27, "slowest_magnon_speed_km_per_s": 0.12, "mean_spins_with_what_they_induce_μB": {"V": 2.0}, "chief_couplings": [{"pair": "V–V", "distance_Å": 6.3, "neighbours": 4, "spins": "opposed", "J_meV": -0.08}, {"pair": "V–V", "distance_Å": 7.2, "neighbours": 4, "spins": "half opposed", "J_meV": -0.02}]}, "ground_state": {"method": "r²SCAN+U", "program": "dft", "energy_above_hull_meV_per_atom": 0, "magnetic_order": "antiferromagnetic", "kind_of_order_is_decided_in_this_method": false}, "notes_on_the_results": {"notes": ["They are fitted to E = −Σ J e·e over pairs of unit vectors, so a positive J favours parallel spins. There are 3 couplings, out to 7.2 Å, which take in those of longer bonds. The fit misses the energies by 0.00 meV per spin, where those energies span 0.37 meV per spin.", "All of one atom's couplings add up to: V +0.32 meV. In such a sum each counts as positive where it favours this order. In the model, parallel spins lie 0.36 meV per spin above this order, with the structure held.", "In the model this order is stable against every small turn, so no spiral, canting or other order lies lower.", "The remaining notes are on the crystal's structure and ground state.", "The magnetic order is undecided, since the lowest states are too close to rank with confidence.", "The gap depends on the order: in r²SCAN+U and on the same k-points, another state, with a net moment of 2.0 μB per formula unit, has a gap that is 0.14 eV narrower."]}, "run_times": {"this_property": ["r²SCAN+U single point, 6 runs (28 atoms, 24 k-points, spin-polarised): 37 to 60 s each on 4 vCPUs (Intel Xeon), summing to 5.0 min.", "r²SCAN+U single point, 4 runs (28 atoms, 24 k-points, spin-polarised): 6 to 22 s each on 16 vCPUs, summing to 59 s.", "UppASD, classical Heisenberg Monte Carlo temperature scan with the model's ground state and spin waves (2 spins and 8 couplings per cell, supercells of some thousands of spins): 17 s on 16 vCPUs (Intel Xeon).", "Together these used 40 vCPU-minutes."]}}